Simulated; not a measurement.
{"formula": "Ag2Bi2US6", "space_group": "C2/m", "property": "effective masses", "method": {"name": "r²SCAN+rVV10 without spin–orbit coupling or phonons, as the bare bands' conductivity masses, averaged over each edge's carriers at 300 K", "program": "The DFT code and BoltzTraP2 26.3.1", "known_error": "We have no test on magnets or on bands as narrow as its holes', whose masses depend strongly on the functional, and whose real carriers often hop as small polarons."}, "notes": ["A carrier's mass is the harmonic mean over directions.", "The distance to the next band is the least at one k-point, among the states within 0.1 eV of the edge.", "The moments are held in their order, which a real crystal may have lost at 300 K. Another order, even of nearly the same energy, can halve or double a heavy mass.", "In reality an actinide's 5f bands are much changed by spin–orbit coupling and by correlation, which are left out, so the figures for any edge that is made of them are only a rough guide.", "The remaining notes are on the crystal's structure and ground state.", "A partly filled 5f shell has several states in r²SCAN, and a calculation can end in one that is up to 0.1 eV per atom above the lowest, with another gap and another ranking of the magnetic orders.", "The ground state's moments on uranium are the spins alone, without the orbital moments that spin–orbit coupling brings. The real moments on uranium, and their order, may be quite different, or they may vanish.", "r²SCAN puts the filled 5f levels of uranium too high and the empty ones too low, so the real gap may be much wider than r²SCAN's.", "The ground state's two gaps alone don't show whether spin–orbit coupling has inverted the bands.", "With spin–orbit coupling a gap in r²SCAN+rVV10 is usually too narrow, unless the bands are inverted, so it needn't be nearer the real one than the gap without.", "r²SCAN+rVV10 can choose the wrong magnetic order, or give one to a crystal that really has none."], "caution": "Some of these results are doubtful; see the notes after them.", "values": {"electron_mass_mₑ": 2.4, "electron_masses_by_direction_mₑ": {"along [10−1]": 1.8, "along b": 2.7, "at 6° from [101]": 3.1}, "electron_density_of_states_mass_mₑ": 1.9, "effective_density_of_conduction_states_at_300_K_per_cm3": 6.5e+19, "distance_to_the_next_conduction_band_of_its_spin_eV": 0.1, "hole_mass_mₑ": 9.7, "hole_masses_by_direction_mₑ": {"at 9° from the normal to the bc plane": 5.1, "at 9° from c": 15, "along b": 22}, "hole_density_of_states_mass_mₑ": 10, "effective_density_of_valence_states_at_300_K_per_cm3": 8.2e+20, "distance_to_the_next_valence_band_of_its_spin_eV": 0.0}, "structure": {"cell": {"a": 7.07, "b": 12.059, "c": 6.471, "beta": 110.15}, "sites": [["Ag", "4g", 0, 0.1611, 0], ["Bi", "4h", 0, 0.331, 0.5], ["U", "2c", 0, 0, 0.5], ["S", "4i", 0.2377, 0, 0.2526], ["S", "8j", 0.2423, 0.1652, 0.7508]], "relaxed_in": "r²SCAN+rVV10", "starting_structure": "a calculated one from the Alexandria database"}, "ground_state": {"method": "r²SCAN+rVV10", "program": "dft", "energy_above_hull_meV_per_atom": 30, "magnetic_order": "antiferromagnetic"}, "notes_on_the_results": {"notes": ["Spin–orbit coupling, which is left out, takes much of r²SCAN+rVV10's gap, so the real masses may be far from these, and even several times lighter.", "HSE06 puts a band edge in another valley, so the masses may differ from these.", "The gap of these bands, 0.85 eV, is well under HSE06's, 1.78, so their edges may be other states than the real ones, or have other shapes.", "The magnetic cell is twice as large as the crystal's primitive cell. That folds the bands, so the next band can be the same one, brought from another wavevector.", "The remaining notes are on the crystal's structure and ground state.", "The crystal's relaxation moved far from the starting structure."]}, "run_times": {"this_property": ["r²SCAN+rVV10 single point with band energies, 6 runs (22 atoms, 90 k-points, spin-polarised): from 24 s (bands at 42 k-points) to 5.0 min (bands at 320 k-points) on 16 vCPUs, summing to 12 min.", "BoltzTraP2, band interpolation and Boltzmann transport (22 atoms, 12 bands, 398 irreducible k-points): 4 s on 4 vCPUs (Intel Xeon).", "Together these used 3.3 vCPU-hours."]}}